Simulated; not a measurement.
{"material": "amorphous La₀.₉Y₀.₁O₁.₀₉N₀.₂₇ on 4H-SiC", "family": "amorphous insulators on GaN and silicon carbide", "design": {"channel": "4H-SiC", "host": "La", "guest": "Y", "share": 0.1, "nitrogen": 0.2}, "what": "one periodic stack of amorphous La₀.₉Y₀.₁O₁.₀₉N₀.₂₇ and 4H-SiC(0001), with two interfaces", "formula": "La35Y4C120H24N13O51Si120", "method": "Quenched from the melt with the learned potential PET-MAD, and partly relaxed in r²SCAN with the channel's inner planes held. The barriers use this stack's line-up, HSE06 edges for the channel, and dielectric-dependent PBE0 edges for the vibrating glass. The channel is two mirrored halves, whose backs are capped with hydrogen and face each other across a gap.", "check_against_measurements": {"summary": "Barriers for holes were compared with 18 photoemission values from three groups, mostly of simple oxides on GaN. A change of insulator within one group's values was 0.63 eV off, against 1.03 eV for predicting no change, but among the metal oxides alone it was hardly better than predicting no change. Barriers for electrons failed the same check (1.6 eV off, no better than no change), and oxynitrides, the interface's own dipole and the other properties are unchecked.", "properties": {"barrier for holes": {"bar": "missed, with an error in a change of 0.63 eV, where 0.5 was allowed and predicting no change gives 1.03", "least_change_taken_as_resolved": "0.65 eV"}}, "failed": {"barrier for electrons": "an error in a change of 1.63 eV, against a bar of 0.50 and 1.60 for predicting no change"}}, "known_limit": "Against 12 measured cases on GaN and SiC, ten of this method's conduction edges were within about 0.8 eV, as often high as low. MgO's was about 3 eV too low, and that of an oxide of Al and Ti 1.5 eV too high. So a change in the barrier for electrons between insulators was no better than predicting none.", "caveats": ["By our own rule, a cell is partly crystallised if its cations' strongest Bragg peak is over half a perfect crystal's. Glassy ones have 0.15 to 0.4 of it, and some lie between.", "The hybrid's gaps of these glasses can miss those of real films by about 2 eV either way. Silica's is 9.9 eV against a measured 8.9 (Afanas'ev and Stesmans, 2000), and MgO's barriers on GaN are 2.3 eV for holes and 0.1 for electrons, against a measured 1.2 and 2.8 (Supardan and colleagues, 2019)."], "quench_ps": 13.8, "partly_crystallised": false, "strongest_bragg_peak_of_the_cations": 0.255, "barriers_ev": {"electrons": -0.078, "holes": 0.28}, "r2scan_gap_at_one_k_point_ev": 1.39, "largest_force_left_ev_angstrom": 0.573, "structure_from_learned_potential": {"lattice_angstrom": [[9.228, 5.328, 0.0], [-9.228, 5.328, 0.0], [0.0, 0.0, 48.299]], "sites_fractional": [["Si", 0.0059, 0.4996, 0.5672], ["Si", 0.1664, 0.8353, 0.5694], ["Si", 0.0003, 0.0217, 0.5651], ["Si", 0.1462, 0.3112, 0.565], ["Si", 0.3334, 0.6658, 0.5683], ["Si", 0.3284, 0.1631, 0.5671], ["Si", 0.4971, 0.4946, 0.5702], ["Si", 0.6659, 0.8364, 0.5668], ["Si", 0.5044, 0.0088, 0.5706], ["Si", 0.6812, 0.3389, 0.5693], ["Si", 0.8341, 0.6733, 0.5699], ["Si", 0.8567, 0.1686, 0.564], ["C", 0.1684, 0.6696, 0.5552], ["C", 0.3343, 0.9998, 0.5553], ["C", 0.1719, 0.1669, 0.5509], ["C", 0.3265, 0.4911, 0.557], ["C", 0.4984, 0.8355, 0.5554], ["C", 0.5047, 0.3312, 0.5567], ["C", 0.663, 0.6645, 0.5561], ["C", 0.8286, 0.9948, 0.5511], ["C", 0.6792, 0.1701, 0.5565], ["C", 0.8403, 0.5081, 0.5556], ["C", 0.0004, 0.8428, 0.557], ["C", 0.0028, 0.3397, 0.5509], ["Si", 0.1672, 0.6677, 0.5157], ["Si", 0.3334, 0.9994, 0.5159], ["Si", 0.1678, 0.1665, 0.5133], ["Si", 0.3319, 0.498, 0.5161], ["Si", 0.4992, 0.8341, 0.5159], ["Si", 0.5013, 0.3332, 0.5163], ["Si", 0.6658, 0.6657, 0.5161], ["Si", 0.832, 0.9986, 0.5134], ["Si", 0.6688, 0.1671, 0.516], ["Si", 0.8343, 0.5016, 0.5159], ["Si", 0.0, 0.8353, 0.5161], ["Si", 0.0003, 0.3348, 0.5133], ["C", 0.1667, 0.5, 0.5023], ["C", 0.3333, 0.8333, 0.5023], ["C", 0.1667, 1.0, 0.5023], ["C", 0.3333, 0.3333, 0.5023], ["C", 0.5, 0.6667, 0.5023], ["C", 0.5, 0.1667, 0.5023], ["C", 0.6667, 0.5, 0.5023], ["C", 0.8333, 0.8333, 0.5023], ["C", 0.6667, 1.0, 0.5023], ["C", 0.8333, 0.3333, 0.5023], ["C", 0.0, 0.6667, 0.5023], ["C", 0.0, 0.1667, 0.5023], ["Si", 0.1667, 0.5, 0.4631], ["Si", 0.3333, 0.8333, 0.4631], ["Si", 0.1667, 1.0, 0.4631], ["Si", 0.3333, 0.3333, 0.4631], ["Si", 0.5, 0.6667, 0.4631], ["Si", 0.5, 0.1667, 0.4631], ["Si", 0.6667, 0.5, 0.4631], ["Si", 0.8333, 0.8333, 0.4631], ["Si", 0.6667, 1.0, 0.4631], ["Si", 0.8333, 0.3333, 0.4631], ["Si", 0.0, 0.6667, 0.4631], ["Si", 0.0, 0.1667, 0.4631], ["C", 0.1667, 0.6667, 0.4501], ["C", 0.3333, 0.0, 0.4501], ["C", 0.1667, 0.1667, 0.4501], ["C", 0.3333, 0.5, 0.4501], ["C", 0.5, 0.8333, 0.4501], ["C", 0.5, 0.3333, 0.4501], ["C", 0.6667, 0.6667, 0.4501], ["C", 0.8333, 0.0, 0.4501], ["C", 0.6667, 0.1667, 0.4501], ["C", 0.8333, 0.5, 0.4501], ["C", 0.0, 0.8333, 0.4501], ["C", 0.0, 0.3333, 0.4501], ["Si", 0.1667, 0.6667, 0.411], ["Si", 0.3333, 0.0, 0.411], ["Si", 0.1667, 0.1667, 0.411], ["Si", 0.3333, 0.5, 0.411], ["Si", 0.5, 0.8333, 0.411], ["Si", 0.5, 0.3333, 0.411], ["Si", 0.6667, 0.6667, 0.411], ["Si", 0.8333, 0.0, 0.411], ["Si", 0.6667, 0.1667, 0.411], ["Si", 0.8333, 0.5, 0.411], ["Si", 0.0, 0.8333, 0.411], ["Si", 0.0, 0.3333, 0.411], ["C", 1.0, 0.5, 0.3981], ["C", 0.1667, 0.8333, 0.3981], ["C", 0.0, 0.0, 0.3981], ["C", 0.1667, 0.3333, 0.3981], ["C", 0.3333, 0.6667, 0.3981], ["C", 0.3333, 0.1667, 0.3981], ["C", 0.5, 0.5, 0.3981], ["C", 0.6667, 0.8333, 0.3981], ["C", 0.5, 1.0, 0.3981], ["C", 0.6667, 0.3333, 0.3981], ["C", 0.8333, 0.6667, 0.3981], ["C", 0.8333, 0.1667, 0.3981], ["Si", 1.0, 0.5, 0.3589], ["Si", 0.1667, 0.8333, 0.3589], ["Si", 0.0, 0.0, 0.3589], ["Si", 0.1667, 0.3333, 0.3589], ["Si", 0.3333, 0.6667, 0.3589], ["Si", 0.3333, 0.1667, 0.3589], ["Si", 0.5, 0.5, 0.3589], ["Si", 0.6667, 0.8333, 0.3589], ["Si", 0.5, 1.0, 0.3589], ["Si", 0.6667, 0.3333, 0.3589], ["Si", 0.8333, 0.6667, 0.3589], ["Si", 0.8333, 0.1667, 0.3589], ["C", 0.1667, 0.6667, 0.3458], ["C", 0.3333, 0.0, 0.3458], ["C", 0.1667, 0.1667, 0.3458], ["C", 0.3333, 0.5, 0.3458], ["C", 0.5, 0.8333, 0.3458], ["C", 0.5, 0.3333, 0.3458], ["C", 0.6667, 0.6667, 0.3458], ["C", 0.8333, 0.0, 0.3458], ["C", 0.6667, 0.1667, 0.3458], ["C", 0.8333, 0.5, 0.3458], ["C", 0.0, 0.8333, 0.3458], ["C", 0.0, 0.3333, 0.3458], ["H", 0.1667, 0.6667, 0.3237], ["H", 0.3333, 0.0, 0.3237], ["H", 0.1667, 0.1667, 0.3237], ["H", 0.3333, 0.5, 0.3237], ["H", 0.5, 0.8333, 0.3237], ["H", 0.5, 0.3333, 0.3237], ["H", 0.6667, 0.6667, 0.3237], ["H", 0.8333, 0.0, 0.3237], ["H", 0.6667, 0.1667, 0.3237], ["H", 0.8333, 0.5, 0.3237], ["H", 0.0, 0.8333, 0.3237], ["H", 0.0, 0.3333, 0.3237], ["Si", 0.0011, 0.5033, 0.0], ["Si", 0.1679, 0.8365, 0.0008], ["Si", 0.0059, 0.0037, 0.9997], ["Si", 0.166, 0.3367, 0.0003], ["Si", 0.3315, 0.6661, 0.0035], ["Si", 0.3338, 0.1703, 0.0002], ["Si", 0.4974, 0.4994, 0.0014], ["Si", 0.667, 0.8319, 0.9978], ["Si", 0.4963, 0.001, 0.9959], ["Si", 0.6683, 0.3424, 0.999], ["Si", 0.8369, 0.6716, 1.0], ["Si", 0.8339, 0.169, 0.996], ["C", 0.1653, 0.6684, 0.014], ["C", 0.3346, 0.0028, 0.0127], ["C", 0.168, 0.1711, 0.0134], ["C", 0.3322, 0.4997, 0.0145], ["C", 0.5027, 0.8372, 0.0118], ["C", 0.5005, 0.3351, 0.0137], ["C", 0.6671, 0.6677, 0.0126], ["C", 0.8336, 0.0008, 0.0111], ["C", 0.6658, 0.1693, 0.0104], ["C", 0.8357, 0.5045, 0.013], ["C", 0.0015, 0.836, 0.0136], ["C", 0.9983, 0.3348, 0.0124], ["Si", 0.1665, 0.6668, 0.0527], ["Si", 0.3343, 0.0008, 0.0517], ["Si", 0.1667, 0.1673, 0.0521], ["Si", 0.3329, 0.4999, 0.0529], ["Si", 0.5006, 0.8344, 0.0515], ["Si", 0.5002, 0.3332, 0.0523], ["Si", 0.6671, 0.6674, 0.0519], ["Si", 0.833, 0.0003, 0.0509], ["Si", 0.6663, 0.1667, 0.0505], ["Si", 0.8337, 0.5005, 0.052], ["Si", 0.0001, 0.8338, 0.0523], ["Si", 0.9988, 0.3328, 0.0516], ["C", 0.1667, 0.5, 0.0651], ["C", 0.3333, 0.8333, 0.0651], ["C", 0.1667, 1.0, 0.0651], ["C", 0.3333, 0.3333, 0.0651], ["C", 0.5, 0.6667, 0.0651], ["C", 0.5, 0.1667, 0.0651], ["C", 0.6667, 0.5, 0.0651], ["C", 0.8333, 0.8333, 0.0651], ["C", 0.6667, 1.0, 0.0651], ["C", 0.8333, 0.3333, 0.0651], ["C", 0.0, 0.6667, 0.0651], ["C", 0.0, 0.1667, 0.0651], ["Si", 0.1667, 0.5, 0.1043], ["Si", 0.3333, 0.8333, 0.1043], ["Si", 0.1667, 1.0, 0.1043], ["Si", 0.3333, 0.3333, 0.1043], ["Si", 0.5, 0.6667, 0.1043], ["Si", 0.5, 0.1667, 0.1043], ["Si", 0.6667, 0.5, 0.1043], ["Si", 0.8333, 0.8333, 0.1043], ["Si", 0.6667, 1.0, 0.1043], ["Si", 0.8333, 0.3333, 0.1043], ["Si", 0.0, 0.6667, 0.1043], ["Si", 0.0, 0.1667, 0.1043], ["C", 0.1667, 0.6667, 0.1173], ["C", 0.3333, 0.0, 0.1173], ["C", 0.1667, 0.1667, 0.1173], ["C", 0.3333, 0.5, 0.1173], ["C", 0.5, 0.8333, 0.1173], ["C", 0.5, 0.3333, 0.1173], ["C", 0.6667, 0.6667, 0.1173], ["C", 0.8333, 0.0, 0.1173], ["C", 0.6667, 0.1667, 0.1173], ["C", 0.8333, 0.5, 0.1173], ["C", 0.0, 0.8333, 0.1173], ["C", 0.0, 0.3333, 0.1173], ["Si", 0.1667, 0.6667, 0.1564], ["Si", 0.3333, 0.0, 0.1564], ["Si", 0.1667, 0.1667, 0.1564], ["Si", 0.3333, 0.5, 0.1564], ["Si", 0.5, 0.8333, 0.1564], ["Si", 0.5, 0.3333, 0.1564], ["Si", 0.6667, 0.6667, 0.1564], ["Si", 0.8333, 0.0, 0.1564], ["Si", 0.6667, 0.1667, 0.1564], ["Si", 0.8333, 0.5, 0.1564], ["Si", 0.0, 0.8333, 0.1564], ["Si", 0.0, 0.3333, 0.1564], ["C", 1.0, 0.5, 0.1693], ["C", 0.1667, 0.8333, 0.1693], ["C", 0.0, 0.0, 0.1693], ["C", 0.1667, 0.3333, 0.1693], ["C", 0.3333, 0.6667, 0.1693], ["C", 0.3333, 0.1667, 0.1693], ["C", 0.5, 0.5, 0.1693], ["C", 0.6667, 0.8333, 0.1693], ["C", 0.5, 1.0, 0.1693], ["C", 0.6667, 0.3333, 0.1693], ["C", 0.8333, 0.6667, 0.1693], ["C", 0.8333, 0.1667, 0.1693], ["Si", 1.0, 0.5, 0.2085], ["Si", 0.1667, 0.8333, 0.2085], ["Si", 0.0, 0.0, 0.2085], ["Si", 0.1667, 0.3333, 0.2085], ["Si", 0.3333, 0.6667, 0.2085], ["Si", 0.3333, 0.1667, 0.2085], ["Si", 0.5, 0.5, 0.2085], ["Si", 0.6667, 0.8333, 0.2085], ["Si", 0.5, 1.0, 0.2085], ["Si", 0.6667, 0.3333, 0.2085], ["Si", 0.8333, 0.6667, 0.2085], ["Si", 0.8333, 0.1667, 0.2085], ["C", 0.1667, 0.6667, 0.2216], ["C", 0.3333, 0.0, 0.2216], ["C", 0.1667, 0.1667, 0.2216], ["C", 0.3333, 0.5, 0.2216], ["C", 0.5, 0.8333, 0.2216], ["C", 0.5, 0.3333, 0.2216], ["C", 0.6667, 0.6667, 0.2216], ["C", 0.8333, 0.0, 0.2216], ["C", 0.6667, 0.1667, 0.2216], ["C", 0.8333, 0.5, 0.2216], ["C", 0.0, 0.8333, 0.2216], ["C", 0.0, 0.3333, 0.2216], ["H", 0.1667, 0.6667, 0.2437], ["H", 0.3333, 0.0, 0.2437], ["H", 0.1667, 0.1667, 0.2437], ["H", 0.3333, 0.5, 0.2437], ["H", 0.5, 0.8333, 0.2437], ["H", 0.5, 0.3333, 0.2437], ["H", 0.6667, 0.6667, 0.2437], ["H", 0.8333, 0.0, 0.2437], ["H", 0.6667, 0.1667, 0.2437], ["H", 0.8333, 0.5, 0.2437], ["H", 0.0, 0.8333, 0.2437], ["H", 0.0, 0.3333, 0.2437], ["O", 0.0091, 0.8656, 0.9142], ["La", 0.0892, 0.9883, 0.6325], ["N", 0.4445, 0.8308, 0.7756], ["N", 0.4802, 0.9855, 0.9604], ["N", 0.0013, 0.1671, 0.5904], ["O", 0.9957, 0.7291, 0.8466], ["La", 0.7246, 0.0232, 0.8633], ["La", 0.66, 0.7163, 0.6372], ["N", 0.5122, 0.0355, 0.6055], ["O", 0.1057, 0.2119, 0.9142], ["O", 0.4901, 0.4865, 0.6044], ["O", 0.8842, 0.1518, 0.7344], ["N", 0.8756, 0.9294, 0.653], ["N", 0.8106, 0.2036, 0.897], ["O", 0.3315, 0.5678, 0.7214], ["Y", 0.8688, 0.7688, 0.8783], ["O", 0.1338, 0.5746, 0.6548], ["La", 0.2647, 0.4258, 0.8054], ["N", 0.5038, 0.5138, 0.7881], ["La", 0.4633, 0.3055, 0.7592], ["O", 0.4826, 0.4932, 0.9679], ["La", 0.1082, 0.9767, 0.8247], ["O", 0.4147, 0.5794, 0.6601], ["O", 0.2186, 0.9084, 0.6631], ["O", 0.0128, 0.5566, 0.7179], ["O", 0.2653, 0.8735, 0.7275], ["Y", 0.0099, 0.6807, 0.9367], ["La", 0.4626, 0.9994, 0.8129], ["N", 0.4214, 0.5579, 0.9153], ["O", 0.8431, 0.6787, 0.9659], ["O", 0.6726, 0.371, 0.9657], ["La", 0.7322, 0.6202, 0.8088], ["La", 0.5496, 0.7135, 0.7535], ["O", 0.6429, 0.5318, 0.728], ["N", 0.6725, 0.4636, 0.6613], ["La", 0.0767, 0.2608, 0.868], ["Y", 0.4963, 0.0066, 0.741], ["La", 0.2255, 0.4529, 0.6311], ["O", 0.8673, 0.545, 0.7825], ["O", 0.2251, 0.619, 0.8218], ["O", 0.3133, 0.3765, 0.8517], ["La", 0.4406, 0.441, 0.6936], ["La", 0.4088, 0.746, 0.9434], ["O", 0.912, 0.2568, 0.8345], ["La", 0.017, 0.3606, 0.9329], ["La", 0.651, 0.573, 0.9341], ["O", 0.5806, 0.8855, 0.7186], ["La", 0.1903, 0.6937, 0.7779], ["O", 0.9855, 0.9149, 0.7226], ["O", 0.3332, 0.1769, 0.9667], ["N", 0.5818, 0.1782, 0.7766], ["O", 0.8244, 0.8091, 0.7752], ["La", 0.8695, 0.9891, 0.9341], ["O", 0.2896, 0.1577, 0.6], ["O", 0.305, 0.0273, 0.8501], ["La", 0.8434, 0.4052, 0.8689], ["O", 0.661, 0.574, 0.8571], ["La", 0.7225, 0.3478, 0.6969], ["O", 0.7038, 0.8194, 0.8957], ["O", 0.9357, 0.9884, 0.8565], ["La", 0.8266, 0.3132, 0.7929], ["La", 0.0864, 0.3763, 0.7275], ["O", 0.175, 0.3531, 0.9667], ["O", 0.6873, 0.8656, 0.6], ["N", 0.8407, 0.1743, 0.9607], ["O", 0.2345, 0.7695, 0.9145], ["Y", 0.3201, 0.3333, 0.9357], ["O", 0.2876, 0.2459, 0.6606], ["La", 0.254, 0.7082, 0.696], ["O", 0.0823, 0.4823, 0.8806], ["O", 0.6422, 0.2376, 0.8407], ["O", 0.016, 0.4713, 0.6003], ["O", 0.1573, 0.8283, 0.6034], ["O", 0.6571, 0.8155, 0.9634], ["La", 0.8862, 0.6787, 0.7383], ["O", 0.7073, 0.3533, 0.6033], ["La", 0.4936, 0.2837, 0.6295], ["La", 0.6377, 0.1918, 0.9354], ["O", 0.8351, 0.5561, 0.906], ["O", 0.4817, 0.8526, 0.8556], ["O", 0.2221, 0.9015, 0.7955], ["O", 0.025, 0.0056, 0.9664], ["O", 0.179, 0.1768, 0.7943], ["La", 0.2352, 0.0557, 0.7016], ["O", 0.3349, 0.6593, 0.6023], ["O", 0.2266, 0.2442, 0.7304], ["O", 0.8369, 0.6801, 0.6041], ["N", 0.4512, 0.2424, 0.9106], ["La", 0.0013, 0.0564, 0.7591], ["O", 0.0123, 0.5191, 0.9661], ["N", 0.4884, 0.1999, 0.7144], ["O", 0.1668, 0.8305, 0.9673], ["La", 0.4607, 0.2697, 0.8638], ["La", 0.9058, 0.5443, 0.6328], ["La", 0.7462, 0.0917, 0.6259], ["O", 0.0792, 0.4108, 0.7731], ["La", 0.3588, 0.8451, 0.633], ["O", 0.8075, 0.2228, 0.6688], ["La", 0.2585, 0.0059, 0.9309], ["La", 0.2104, 0.7302, 0.8628], ["O", 0.589, 0.9096, 0.6538], ["La", 0.4792, 0.6281, 0.871], ["La", 0.784, 0.0042, 0.6912]]}, "structure_after_r2scan": {"lattice_angstrom": [[9.228, 5.328, 0.0], [-9.228, 5.328, 0.0], [0.0, 0.0, 48.299]], "sites_fractional": [["Si", 0.0039, 0.4977, 0.5674], ["Si", 0.1624, 0.8335, 0.5688], ["Si", 0.9977, 0.0189, 0.5644], ["Si", 0.1442, 0.3098, 0.5647], ["Si", 0.3325, 0.6647, 0.5685], ["Si", 0.3252, 0.161, 0.5664], ["Si", 0.4945, 0.4929, 0.5699], ["Si", 0.6634, 0.8334, 0.567], ["Si", 0.502, 0.0061, 0.5709], ["Si", 0.6776, 0.3367, 0.5689], ["Si", 0.831, 0.6695, 0.5698], ["Si", 0.8532, 0.1668, 0.5644], ["C", 0.1669, 0.6679, 0.5553], ["C", 0.3322, 0.9981, 0.5551], ["C", 0.169, 0.1654, 0.5506], ["C", 0.3254, 0.4907, 0.5568], ["C", 0.4973, 0.834, 0.5554], ["C", 0.5018, 0.3297, 0.5564], ["C", 0.6613, 0.6627, 0.556], ["C", 0.8255, 0.9931, 0.5514], ["C", 0.6755, 0.168, 0.5565], ["C", 0.8382, 0.5055, 0.5555], ["C", 0.9968, 0.8396, 0.5566], ["C", 0.0001, 0.3377, 0.5511], ["Si", 0.167, 0.6673, 0.5159], ["Si", 0.3333, 0.9989, 0.516], ["Si", 0.1675, 0.1664, 0.5132], ["Si", 0.3311, 0.4974, 0.5161], ["Si", 0.4989, 0.8338, 0.5161], ["Si", 0.5009, 0.3329, 0.5162], ["Si", 0.6653, 0.6652, 0.5162], ["Si", 0.8314, 0.9982, 0.5137], ["Si", 0.6688, 0.1665, 0.5161], ["Si", 0.8342, 0.5013, 0.516], ["Si", 0.9993, 0.8351, 0.516], ["Si", 0.9999, 0.3347, 0.5135], ["C", 0.1667, 0.5, 0.5023], ["C", 0.3333, 0.8333, 0.5023], ["C", 0.1667, 1.0, 0.5023], ["C", 0.3333, 0.3333, 0.5023], ["C", 0.5, 0.6667, 0.5023], ["C", 0.5, 0.1667, 0.5023], ["C", 0.6667, 0.5, 0.5023], ["C", 0.8333, 0.8333, 0.5023], ["C", 0.6667, 1.0, 0.5023], ["C", 0.8333, 0.3333, 0.5023], ["C", 0.0, 0.6667, 0.5023], ["C", 0.0, 0.1667, 0.5023], ["Si", 0.1667, 0.5, 0.4631], ["Si", 0.3333, 0.8333, 0.4631], ["Si", 0.1667, 1.0, 0.4631], ["Si", 0.3333, 0.3333, 0.4631], ["Si", 0.5, 0.6667, 0.4631], ["Si", 0.5, 0.1667, 0.4631], ["Si", 0.6667, 0.5, 0.4631], ["Si", 0.8333, 0.8333, 0.4631], ["Si", 0.6667, 1.0, 0.4631], ["Si", 0.8333, 0.3333, 0.4631], ["Si", 0.0, 0.6667, 0.4631], ["Si", 0.0, 0.1667, 0.4631], ["C", 0.1667, 0.6667, 0.4501], ["C", 0.3333, 0.0, 0.4501], ["C", 0.1667, 0.1667, 0.4501], ["C", 0.3333, 0.5, 0.4501], ["C", 0.5, 0.8333, 0.4501], ["C", 0.5, 0.3333, 0.4501], ["C", 0.6667, 0.6667, 0.4501], ["C", 0.8333, 0.0, 0.4501], ["C", 0.6667, 0.1667, 0.4501], ["C", 0.8333, 0.5, 0.4501], ["C", 0.0, 0.8333, 0.4501], ["C", 0.0, 0.3333, 0.4501], ["Si", 0.1667, 0.6667, 0.411], ["Si", 0.3333, 0.0, 0.411], ["Si", 0.1667, 0.1667, 0.411], ["Si", 0.3333, 0.5, 0.411], ["Si", 0.5, 0.8333, 0.411], ["Si", 0.5, 0.3333, 0.411], ["Si", 0.6667, 0.6667, 0.411], ["Si", 0.8333, 0.0, 0.411], ["Si", 0.6667, 0.1667, 0.411], ["Si", 0.8333, 0.5, 0.411], ["Si", 0.0, 0.8333, 0.411], ["Si", 0.0, 0.3333, 0.411], ["C", 1.0, 0.5, 0.3981], ["C", 0.1667, 0.8333, 0.3981], ["C", 0.0, 0.0, 0.3981], ["C", 0.1667, 0.3333, 0.3981], ["C", 0.3333, 0.6667, 0.3981], ["C", 0.3333, 0.1667, 0.3981], ["C", 0.5, 0.5, 0.3981], ["C", 0.6667, 0.8333, 0.3981], ["C", 0.5, 1.0, 0.3981], ["C", 0.6667, 0.3333, 0.3981], ["C", 0.8333, 0.6667, 0.3981], ["C", 0.8333, 0.1667, 0.3981], ["Si", 1.0, 0.5, 0.3589], ["Si", 0.1667, 0.8333, 0.3589], ["Si", 0.0, 0.0, 0.3589], ["Si", 0.1667, 0.3333, 0.3589], ["Si", 0.3333, 0.6667, 0.3589], ["Si", 0.3333, 0.1667, 0.3589], ["Si", 0.5, 0.5, 0.3589], ["Si", 0.6667, 0.8333, 0.3589], ["Si", 0.5, 1.0, 0.3589], ["Si", 0.6667, 0.3333, 0.3589], ["Si", 0.8333, 0.6667, 0.3589], ["Si", 0.8333, 0.1667, 0.3589], ["C", 0.1667, 0.6667, 0.3458], ["C", 0.3333, 0.0, 0.3458], ["C", 0.1667, 0.1667, 0.3458], ["C", 0.3333, 0.5, 0.3458], ["C", 0.5, 0.8333, 0.3458], ["C", 0.5, 0.3333, 0.3458], ["C", 0.6667, 0.6667, 0.3458], ["C", 0.8333, 0.0, 0.3458], ["C", 0.6667, 0.1667, 0.3458], ["C", 0.8333, 0.5, 0.3458], ["C", 0.0, 0.8333, 0.3458], ["C", 0.0, 0.3333, 0.3458], ["H", 0.1667, 0.6667, 0.3237], ["H", 0.3333, 0.0, 0.3237], ["H", 0.1667, 0.1667, 0.3237], ["H", 0.3333, 0.5, 0.3237], ["H", 0.5, 0.8333, 0.3237], ["H", 0.5, 0.3333, 0.3237], ["H", 0.6667, 0.6667, 0.3237], ["H", 0.8333, 0.0, 0.3237], ["H", 0.6667, 0.1667, 0.3237], ["H", 0.8333, 0.5, 0.3237], ["H", 0.0, 0.8333, 0.3237], ["H", 0.0, 0.3333, 0.3237], ["Si", 0.9997, 0.4998, 0.9999], ["Si", 0.1656, 0.8353, 0.0004], ["Si", 0.0033, 0.0013, 0.999], ["Si", 0.1628, 0.3341, 0.0001], ["Si", 0.3328, 0.665, 0.0098], ["Si", 0.3325, 0.1689, 0.0001], ["Si", 0.4989, 0.4968, 0.0014], ["Si", 0.6662, 0.8287, 0.9981], ["Si", 0.494, 0.9992, 0.996], ["Si", 0.6673, 0.3385, 0.9993], ["Si", 0.834, 0.6681, 0.0005], ["Si", 0.8311, 0.167, 0.996], ["C", 0.1659, 0.6671, 0.0136], ["C", 0.3323, 0.0007, 0.0125], ["C", 0.1661, 0.1694, 0.0131], ["C", 0.332, 0.4978, 0.0143], ["C", 0.5008, 0.8344, 0.0117], ["C", 0.4997, 0.3328, 0.0137], ["C", 0.6655, 0.6654, 0.013], ["C", 0.8318, 0.9987, 0.0109], ["C", 0.6638, 0.1659, 0.0107], ["C", 0.8354, 0.502, 0.0131], ["C", 1.0, 0.8341, 0.0134], ["C", 0.9969, 0.3327, 0.0125], ["Si", 0.1654, 0.6665, 0.0533], ["Si", 0.3337, 0.0011, 0.0515], ["Si", 0.1658, 0.1667, 0.0518], ["Si", 0.3329, 0.4984, 0.0535], ["Si", 0.5015, 0.835, 0.0524], ["Si", 0.5004, 0.3328, 0.0522], ["Si", 0.6674, 0.6667, 0.052], ["Si", 0.8333, 0.9997, 0.0508], ["Si", 0.6657, 0.1665, 0.0506], ["Si", 0.8333, 0.4995, 0.0519], ["Si", 0.0, 0.8341, 0.052], ["Si", 0.9979, 0.3319, 0.0515], ["C", 0.1667, 0.5, 0.0651], ["C", 0.3333, 0.8333, 0.0651], ["C", 0.1667, 1.0, 0.0651], ["C", 0.3333, 0.3333, 0.0651], ["C", 0.5, 0.6667, 0.0651], ["C", 0.5, 0.1667, 0.0651], ["C", 0.6667, 0.5, 0.0651], ["C", 0.8333, 0.8333, 0.0651], ["C", 0.6667, 1.0, 0.0651], ["C", 0.8333, 0.3333, 0.0651], ["C", 0.0, 0.6667, 0.0651], ["C", 0.0, 0.1667, 0.0651], ["Si", 0.1667, 0.5, 0.1043], ["Si", 0.3333, 0.8333, 0.1043], ["Si", 0.1667, 1.0, 0.1043], ["Si", 0.3333, 0.3333, 0.1043], ["Si", 0.5, 0.6667, 0.1043], ["Si", 0.5, 0.1667, 0.1043], ["Si", 0.6667, 0.5, 0.1043], ["Si", 0.8333, 0.8333, 0.1043], ["Si", 0.6667, 1.0, 0.1043], ["Si", 0.8333, 0.3333, 0.1043], ["Si", 0.0, 0.6667, 0.1043], ["Si", 0.0, 0.1667, 0.1043], ["C", 0.1667, 0.6667, 0.1173], ["C", 0.3333, 0.0, 0.1173], ["C", 0.1667, 0.1667, 0.1173], ["C", 0.3333, 0.5, 0.1173], ["C", 0.5, 0.8333, 0.1173], ["C", 0.5, 0.3333, 0.1173], ["C", 0.6667, 0.6667, 0.1173], ["C", 0.8333, 0.0, 0.1173], ["C", 0.6667, 0.1667, 0.1173], ["C", 0.8333, 0.5, 0.1173], ["C", 0.0, 0.8333, 0.1173], ["C", 0.0, 0.3333, 0.1173], ["Si", 0.1667, 0.6667, 0.1564], ["Si", 0.3333, 0.0, 0.1564], ["Si", 0.1667, 0.1667, 0.1564], ["Si", 0.3333, 0.5, 0.1564], ["Si", 0.5, 0.8333, 0.1564], ["Si", 0.5, 0.3333, 0.1564], ["Si", 0.6667, 0.6667, 0.1564], ["Si", 0.8333, 0.0, 0.1564], ["Si", 0.6667, 0.1667, 0.1564], ["Si", 0.8333, 0.5, 0.1564], ["Si", 0.0, 0.8333, 0.1564], ["Si", 0.0, 0.3333, 0.1564], ["C", 1.0, 0.5, 0.1693], ["C", 0.1667, 0.8333, 0.1693], ["C", 0.0, 0.0, 0.1693], ["C", 0.1667, 0.3333, 0.1693], ["C", 0.3333, 0.6667, 0.1693], ["C", 0.3333, 0.1667, 0.1693], ["C", 0.5, 0.5, 0.1693], ["C", 0.6667, 0.8333, 0.1693], ["C", 0.5, 1.0, 0.1693], ["C", 0.6667, 0.3333, 0.1693], ["C", 0.8333, 0.6667, 0.1693], ["C", 0.8333, 0.1667, 0.1693], ["Si", 1.0, 0.5, 0.2085], ["Si", 0.1667, 0.8333, 0.2085], ["Si", 0.0, 0.0, 0.2085], ["Si", 0.1667, 0.3333, 0.2085], ["Si", 0.3333, 0.6667, 0.2085], ["Si", 0.3333, 0.1667, 0.2085], ["Si", 0.5, 0.5, 0.2085], ["Si", 0.6667, 0.8333, 0.2085], ["Si", 0.5, 1.0, 0.2085], ["Si", 0.6667, 0.3333, 0.2085], ["Si", 0.8333, 0.6667, 0.2085], ["Si", 0.8333, 0.1667, 0.2085], ["C", 0.1667, 0.6667, 0.2216], ["C", 0.3333, 0.0, 0.2216], ["C", 0.1667, 0.1667, 0.2216], ["C", 0.3333, 0.5, 0.2216], ["C", 0.5, 0.8333, 0.2216], ["C", 0.5, 0.3333, 0.2216], ["C", 0.6667, 0.6667, 0.2216], ["C", 0.8333, 0.0, 0.2216], ["C", 0.6667, 0.1667, 0.2216], ["C", 0.8333, 0.5, 0.2216], ["C", 0.0, 0.8333, 0.2216], ["C", 0.0, 0.3333, 0.2216], ["H", 0.1667, 0.6667, 0.2437], ["H", 0.3333, 0.0, 0.2437], ["H", 0.1667, 0.1667, 0.2437], ["H", 0.3333, 0.5, 0.2437], ["H", 0.5, 0.8333, 0.2437], ["H", 0.5, 0.3333, 0.2437], ["H", 0.6667, 0.6667, 0.2437], ["H", 0.8333, 0.0, 0.2437], ["H", 0.6667, 0.1667, 0.2437], ["H", 0.8333, 0.5, 0.2437], ["H", 0.0, 0.8333, 0.2437], ["H", 0.0, 0.3333, 0.2437], ["O", 0.9707, 0.8459, 0.9152], ["La", 0.0827, 0.0065, 0.6318], ["N", 0.4249, 0.8043, 0.7765], ["N", 0.4755, 0.9751, 0.9608], ["N", 0.9994, 0.164, 0.5902], ["O", 0.9627, 0.7053, 0.8453], ["La", 0.6935, 0.0097, 0.8638], ["La", 0.6455, 0.6955, 0.6368], ["N", 0.5085, 0.0287, 0.6061], ["O", 0.0957, 0.2007, 0.9149], ["O", 0.4852, 0.4823, 0.6042], ["O", 0.8576, 0.1411, 0.7423], ["N", 0.8534, 0.9203, 0.6531], ["N", 0.7983, 0.1837, 0.8979], ["O", 0.3185, 0.5298, 0.7212], ["Y", 0.843, 0.7521, 0.8776], ["O", 0.1526, 0.5755, 0.6567], ["La", 0.2421, 0.4117, 0.8059], ["N", 0.482, 0.4855, 0.7898], ["La", 0.4451, 0.2747, 0.7612], ["O", 0.4815, 0.4884, 0.9681], ["La", 0.0758, 0.9474, 0.8227], ["O", 0.4193, 0.5597, 0.6633], ["O", 0.2164, 0.9372, 0.6592], ["O", 0.9198, 0.4759, 0.7215], ["O", 0.2586, 0.8235, 0.7252], ["Y", 0.9834, 0.6642, 0.9365], ["La", 0.4335, 0.9693, 0.8136], ["N", 0.3965, 0.5576, 0.9173], ["O", 0.8334, 0.6719, 0.9667], ["O", 0.6723, 0.3609, 0.966], ["La", 0.7143, 0.5892, 0.8107], ["La", 0.5328, 0.6788, 0.7567], ["O", 0.6025, 0.4895, 0.7298], ["N", 0.6681, 0.4342, 0.6609], ["La", 0.048, 0.236, 0.8676], ["Y", 0.4831, 0.9783, 0.7429], ["La", 0.228, 0.4447, 0.631], ["O", 0.8388, 0.509, 0.7827], ["O", 0.2015, 0.6093, 0.821], ["O", 0.2858, 0.3602, 0.8524], ["La", 0.4013, 0.3861, 0.695], ["La", 0.3601, 0.7345, 0.9444], ["O", 0.8897, 0.2481, 0.833], ["La", 0.0076, 0.3544, 0.9322], ["La", 0.6427, 0.6098, 0.9344], ["O", 0.565, 0.8504, 0.7197], ["La", 0.1724, 0.6791, 0.775], ["O", 0.9473, 0.876, 0.7222], ["O", 0.3313, 0.1742, 0.9666], ["N", 0.5615, 0.1517, 0.7784], ["O", 0.7963, 0.7774, 0.7766], ["La", 0.8516, 0.9901, 0.9337], ["O", 0.2853, 0.1541, 0.5992], ["O", 0.2683, 0.9937, 0.8486], ["La", 0.8178, 0.3842, 0.8687], ["O", 0.6366, 0.5554, 0.858], ["La", 0.6974, 0.3066, 0.6978], ["O", 0.6801, 0.8011, 0.8971], ["O", 0.9098, 0.9679, 0.8557], ["La", 0.8225, 0.2843, 0.7871], ["La", 0.0584, 0.3587, 0.7247], ["O", 0.1744, 0.3584, 0.9668], ["O", 0.6812, 0.856, 0.6004], ["N", 0.8348, 0.1728, 0.9608], ["O", 0.206, 0.7591, 0.9141], ["Y", 0.3155, 0.3332, 0.9359], ["O", 0.2539, 0.2472, 0.6554], ["La", 0.3419, 0.7085, 0.6919], ["O", 0.0579, 0.4637, 0.8809], ["O", 0.6048, 0.1821, 0.8486], ["O", 0.0127, 0.4709, 0.6007], ["O", 0.1472, 0.8275, 0.6025], ["O", 0.6514, 0.8094, 0.964], ["La", 0.8449, 0.6337, 0.7391], ["O", 0.7, 0.3509, 0.6028], ["La", 0.4876, 0.271, 0.6283], ["La", 0.6147, 0.1856, 0.9352], ["O", 0.8129, 0.54, 0.906], ["O", 0.4515, 0.8263, 0.8573], ["O", 0.2037, 0.8969, 0.79], ["O", 0.0188, 0.0018, 0.9657], ["O", 0.1412, 0.1585, 0.7956], ["La", 0.2041, 0.9944, 0.7046], ["O", 0.3359, 0.6588, 0.6024], ["O", 0.1796, 0.1962, 0.7268], ["O", 0.8288, 0.6704, 0.6041], ["N", 0.4166, 0.2152, 0.9095], ["La", 0.9814, 0.0311, 0.7591], ["O", 0.019, 0.5205, 0.966], ["N", 0.4545, 0.1594, 0.7164], ["O", 0.1607, 0.8194, 0.9669], ["La", 0.4269, 0.2385, 0.8633], ["La", 0.8962, 0.5361, 0.633], ["La", 0.7287, 0.0615, 0.6294], ["O", 0.0805, 0.4133, 0.7701], ["La", 0.3304, 0.8385, 0.6314], ["O", 0.8002, 0.1837, 0.6741], ["La", 0.2175, 0.999, 0.9315], ["La", 0.1826, 0.711, 0.8624], ["O", 0.5496, 0.8759, 0.6574], ["La", 0.4517, 0.6084, 0.8717], ["La", 0.7815, 0.973, 0.6945]]}, "definitions": "The barrier for holes is the channel's valence edge less the insulator's, and that for electrons is the insulator's conduction edge less the channel's. By our own rule, the glass's valence edge passes over one filled level for every 20 anions, which in oxides usually puts it 0.2 to 0.7 eV under the highest, and with nitrogen can put it further. Its conduction edge passes over up to as many empty levels that are spread over fewer than ten atoms.", "run_times": ["r²SCAN and HSE06 on the channel's crystal (8 atoms): 8 s on 16 vCPUs (Intel Xeon).", "melt, quench and vibrations of the glass with PET-MAD, 6 runs (92 atoms): 2,166 to 2,359 s each on 4 vCPUs (AMD EPYC).", "r²SCAN relaxation of the glass in the DFT code, 6 runs (92 atoms): 174 to 456 s each on 16 vCPUs (AMD EPYC).", "levels of the glass in the DFT code, once with HSE06 and twice with dielectric-dependent PBE0, 6 runs (92 atoms): 299 to 499 s each on 16 vCPUs (AMD EPYC, Intel Xeon).", "melt and quench of the insulator on the channel with PET-MAD, 10 runs (271 atoms): 643 to 1,939 s each on 16 vCPUs (AMD EPYC, Intel Xeon).", "r²SCAN relaxation of the stack in the DFT code, 10 runs (367 atoms): 339 to 830 s each on 16 vCPUs (AMD EPYC, Intel Xeon)."]}